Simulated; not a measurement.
{"formula": "Y4Cu2AgAl", "space_group": "R-3m", "property": "relaxed structure and formation energy", "method": {"name": "r²SCAN", "program": "dft", "known_error": "On alloys and other crystals with few anions or none in our tests, it missed measured formation enthalpies by 0.05 eV per atom and volumes by 1.5% on average. Its competing phases and elements may have used any of our builds. Put on one zero, their energies agreed within 0.13 meV per atom in nine of ten, but about one magnetic run in fifty ended in another state."}, "notes": ["A learned potential took the relaxation's first steps, and DFT finished it. No distortion of lower symmetry was looked for, except any that an order of spins or orbitals brings, so the crystal may be unstable against one.", "The hull is built from a list of measured and predicted phases of these elements, in the same method. Most of those were relaxed by a learned potential and then loosely by DFT, which in a few left the potential's cell as it was.", "In our tests the cohesive energies of 22 transition metals missed by 0.4 eV per atom on average, and a compound carries its elements' errors in proportion.", "The states at the Fermi level are averaged over about 0.1 eV.", "A label such as Y1 counts that element's sites, in the structure's order.", "The formation energy is relative to hcp Y (ferromagnetic in r²SCAN, unlike the real metal; the moments lower that metal by about 40 meV per Y atom), fcc Cu, fcc Ag and fcc Al.", "Our list of phases has no other structure of this formula, so none was compared."], "structure": {"cell": {"a": 5.012, "c": 24.726}, "sites": [["Y", "6c", 0, 0, 0.1239], ["Y", "6c", 0, 0, 0.3747], ["Cu", "6c", 0, 0, 0.2446], ["Ag", "3a", 0, 0, 0], ["Al", "3b", 0, 0, 0.5]], "relaxed_in": "r²SCAN", "before_relaxation": {"source": "a calculated one from the Alexandria database", "space_group": "R-3m", "cell": {"a": 5.033, "c": 24.872}, "sites": [["Y", "6c", 0, 0, 0.1243], ["Y", "6c", 0, 0, 0.3752], ["Cu", "6c", 0, 0, 0.2447], ["Ag", "3a", 0, 0, 0], ["Al", "3b", 0, 0, 0.5]]}}, "values": {"formation_energy_eV_per_atom": -0.284, "energy_above_hull_meV_per_atom": 42, "cohesive_energy_eV_per_atom": 4.12, "band_gap_eV": 0.0, "states_at_fermi_level_per_eV_per_atom": 0.65, "unenhanced_sommerfeld_coefficient_mJ_per_K2_per_mol_of_atoms": 1.52, "density_g_per_cm3": 5.72, "volume_Å3_per_atom": 22.41, "magnetic_order": "none", "dimensions_of_bonding": 3, "is_polar": false, "nearest_neighbours_Å": {"Y–Cu": 2.99, "Y–Ag": 3.06, "Y–Al": 3.08}, "neighbours": {"Y1": "4 Cu (1 at 2.99 and 3 at 3.02 Å), 1 Ag at 3.06 Å, 3 Al at 3.08 Å and 6 Y (3 at 3.54 and 3 at 3.58 Å)", "Y2": "3 Ag at 3.07 Å, 1 Al at 3.10 Å, 4 Cu (3 at 3.12 and 1 at 3.22 Å) and 6 Y at 3.54 Å", "Cu": "8 Y at 2.99 to 3.22 Å, 3 Al at 3.48 Å and 3 Ag at 3.63 Å", "Ag": "8 Y (2 at 3.06 and 6 at 3.07 Å) and 6 Cu at 3.63 Å", "Al": "8 Y (6 at 3.08 and 2 at 3.10 Å)"}, "lowest_mixture_of_other_formulas": [{"formula": "YCu", "space_group": "Pnma", "share_of_atoms": 0.417, "formation_energy_eV_per_atom": -0.242, "structure_is_from": "the Materials Project"}, {"formula": "YAg", "space_group": "Pm-3m", "share_of_atoms": 0.25, "formation_energy_eV_per_atom": -0.323, "structure_is_from": "the Materials Project"}, {"formula": "Y3Al2", "space_group": "I4/mcm", "share_of_atoms": 0.208, "formation_energy_eV_per_atom": -0.4, "structure_is_by_analogy": true}, {"formula": "YCuAl", "space_group": "P-62m", "share_of_atoms": 0.125, "formation_energy_eV_per_atom": -0.483, "structure_is_from": "the Materials Project"}], "energy_above_that_mixture_meV_per_atom": 42}, "notes_on_the_results": {"notes": ["No lower state came from starting with parallel or opposed spins."]}, "run_times": {"relaxation_and_ground_state": ["The learned potential PET-MAD, first guess at the structure, which DFT may not use (8 atoms): 9 s on 4 vCPUs (AMD EPYC).", "r²SCAN single point, 11 runs: from 7 s (8 atoms, 196 k-points, light settings) to 30 s (16 atoms, 98 k-points, spin-polarised, light settings) on 4 vCPUs (AMD EPYC), summing to 3.0 min.", "r²SCAN relaxation (8 atoms, 256 k-points, 5 steps): 9 s on 16 vCPUs (AMD EPYC).", "r²SCAN single point with band energies (8 atoms, 256 k-points, bands at 150 k-points): 10 s on 16 vCPUs (AMD EPYC).", "Together these used 18 vCPU-minutes."]}}